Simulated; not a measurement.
{"material": "amorphous Si₉₃Al₇ oxynitride with 93% N", "nominal_atomic_percent": {"Al": 2.99, "N": 53.28, "O": 4.01, "Si": 39.72}, "how_its_cells_were_made": "The learned potential PET-MAD-S 1.6 cooled 6 melts of about 101 atoms (starting temperature 3800 to 4400 K) at 83 to 96 K/ps, with its pressure corrected to DFT's, to 45% of their starting temperature, and then to 300 K in a few ps. VASP, in r²SCAN+rVV10 without spin, then relaxed each glass's atoms and volume at 0 K. Springs kept the hot anions from pairing. So fast a quench leaves more disorder than a real glass has, and the composition may really crystallise or unmix.", "cell": "Number 5 of 6. One cell's values scatter about the glass's.", "atoms_in_the_cell": {"Al": 3, "N": 51, "O": 4, "Si": 38}, "structure": {"method": "A learned potential's quench, last relaxed in r²SCAN+rVV10 by our DFT code.", "cubic_cell_side_angstrom": 10.153, "positions_angstrom": {"Al": [[5.31, 4.35, 0.72], [5.29, 2.6, 2.85], [0.89, 2.14, 7.71]], "N": [[6.88, 5.39, 0.32], [3.91, 4.64, 6.96], [4.9, 7.24, 5.77], [9.92, 3.47, 3.36], [8.89, 9.96, 7.7], [0.65, 8.15, 8.53], [8.53, 4.2, 8.48], [7.51, 0.47, 2.2], [3.58, 9.69, 5.54], [2.2, 2.92, 2.63], [1.25, 4.66, 5.69], [7.9, 5.33, 2.89], [2.11, 5.69, 1.76], [5.9, 5.06, 4.96], [3.54, 8.13, 8.21], [8.3, 7.14, 8.76], [4.46, 0.47, 8.99], [5.45, 1.31, 4.13], [5.65, 8.88, 3.73], [8.29, 0.66, 4.87], [9.98, 2.62, 6.37], [7.51, 1.85, 7.22], [2.57, 2.51, 8.44], [0.76, 3.89, 0.41], [1.62, 0.36, 7.36], [4.49, 8.65, 0.93], [7.78, 7.13, 4.83], [8.49, 4.39, 5.53], [9.83, 1.93, 9.07], [0.56, 6.72, 3.88], [8.62, 3.04, 1.08], [3.15, 5.28, 4.32], [3.31, 0.22, 2.78], [2.2, 7.18, 6.36], [1.53, 8.47, 1.66], [10.04, 8.81, 5.68], [7.24, 7.87, 1.68], [9.32, 9.31, 0.42], [2.2, 0.05, 0.06], [6.79, 9.0, 6.51], [7.12, 2.77, 3.13], [7.18, 1.13, 9.75], [9.33, 8.95, 3.26], [3.71, 4.53, 9.94], [0.62, 1.14, 1.93], [9.61, 6.68, 1.0], [4.58, 4.27, 2.54], [5.62, 2.41, 0.96], [2.98, 2.33, 5.54], [6.41, 6.12, 7.63], [1.18, 0.72, 4.51]], "O": [[1.73, 5.91, 9.01], [5.31, 2.99, 8.57], [6.14, 8.53, 9.05], [5.03, 6.68, 2.67]], "Si": [[2.78, 0.85, 8.83], [6.98, 7.82, 7.87], [8.39, 3.73, 2.67], [0.58, 2.9, 1.88], [5.24, 5.67, 6.48], [4.63, 8.92, 9.34], [8.47, 3.27, 6.92], [8.33, 9.19, 1.87], [0.7, 9.91, 0.91], [7.52, 5.57, 8.86], [4.47, 10.1, 4.08], [3.63, 8.2, 6.41], [9.46, 3.42, 9.76], [0.24, 9.28, 7.3], [7.31, 1.84, 1.18], [2.86, 3.95, 5.74], [5.59, 1.67, 9.5], [7.54, 5.44, 4.59], [5.62, 8.1, 2.17], [4.83, 5.49, 3.73], [3.82, 3.68, 8.45], [7.89, 6.29, 1.45], [1.71, 6.16, 5.06], [2.1, 4.98, 0.15], [7.77, 0.3, 6.46], [10.07, 3.75, 5.09], [6.33, 8.09, 5.12], [3.0, 9.34, 1.41], [7.13, 1.17, 3.74], [1.95, 1.26, 3.07], [9.4, 7.74, 4.48], [2.03, 7.24, 8.12], [2.37, 0.8, 5.78], [2.85, 4.46, 2.73], [9.82, 10.09, 4.48], [8.41, 1.15, 8.62], [9.55, 7.79, 9.72], [0.88, 6.91, 2.11]]}}, "density": {"method": "The volume that VASP's r²SCAN+rVV10 gave after the learned potential's quench.", "known_error": "It was 4% from the measured density (root mean square) in 45 oxide glasses and dense films.", "g_per_cm3": 3.06}, "thermal_conductivity": {"method": "Calculated by the harmonic theory of Allen and Feldman, in r²SCAN+rVV10 without spin, by our plane-wave PAW DFT code. That relaxed the cell's atoms again at its volume, to 0.003 eV/Å, and found its force constants by perturbation theory, at 500 eV and Γ. They were interpolated to 4×4×4 wavevectors, with the long-ranged forces of the Born charges. A mode's diffusivity sums its couplings to the others by the heat flux, and we gave that sum's delta function a Gaussian's standard deviation of 1.9 meV, which is four spacings of the lower half of the modes. The modes have Bose–Einstein statistics, and the structure is frozen at every temperature. Anharmonicity, the long free paths of sound waves, any electrons' heat and a film's interfaces are left out.", "known_error": "It usually reads low, and it failed its check on films. For about 55 bulk oxide glasses at room temperature, it gave a median 0.8 of the measured value, and 0.65 to 1.1 for eight in ten. About a quarter of those were measured as diffusivities, which we multiplied by our own heat capacities. For 19 oxide and nitride films the median was 0.8 too, but that range was 0.5 to 1.6, and it predicted the changes between one laboratory's films no better than assuming none. In–Zn and In–Ga–Zn oxides read 0.45 to 0.75, and no oxide of Hf or Zr could be checked. Other temperatures are nearly unchecked, and the cold values can be much lower still, as Si₃N₄'s was at 100 K.", "cautions": ["Some of these results are doubtful; see the notes after them."], "at_300_k_w_per_m_k": 1.5, "along_x_y_and_z_at_300_k_w_per_m_k": [1.54, 1.45, 1.52], "by_temperature_w_per_m_k": {"100 K": 0.522, "150 K": 0.867, "200 K": 1.14, "250 K": 1.35, "300 K": 1.5, "400 K": 1.72, "500 K": 1.84, "600 K": 1.93}, "notes_on_the_results": {"cautions": ["In this cell, halving or doubling the Gaussian changes the value at 100 K by 24%."]}}, "dielectric_response": {"method": "Perturbation theory in r²SCAN+rVV10 by our DFT code, on a shifted 2×2×2 mesh, with the ions' part from the harmonic modes at Γ. One soft mode can dominate that part in a cell.", "known_error": "These weren't themselves checked against measurements. In 356 oxide cells both constants were a median 2% above those of a method in VASP, whose static constant erred by about 25% against measured oxides. That one was 1.6 to 1.8 times too high for five of nine films with much La or Zr, and only 0.4 to 0.6 of the four highest measured constants, those of Nb₂O₅, SrTa₂O₆, LaLuO₃ and a bismuth borate.", "electronic_dielectric_constant": 4.01, "static_dielectric_constant": 8.3, "mean_born_charges_e": {"Al": 2.75, "N": -2.46, "O": -2.07, "Si": 3.31}}, "run_times": ["r²SCAN+rVV10 relaxation, perturbation theory with a field and Allen–Feldman sums in our DFT code (96 atoms): 310 s on 16 vCPUs (AMD EPYC)."]}